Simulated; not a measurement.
{"formula": "WB4", "space_group": "P6_3/mmc", "property": "the elastic constants, and the bulk, shear and Young's moduli", "method": {"name": "small strains, starting from the crystal as relaxed in PBEsol", "program": "our DFT code", "run_in": "PBEsol", "as_run": ["Our DFT code strained the relaxed crystal, in PBEsol."], "in_general": "The cell is strained slightly along each independent direction, its atoms are relaxed, and the elastic constants are read from the stresses, in the ground state's own method and magnetic order. The moduli are Hill's means for a dense polycrystal at 0 K. They say how a perfect crystal gives at first, and nothing of when it yields or breaks. Our DFT code, VASP or ABINIT gives the forces and stresses, and our own scripts fit the constants to them. Outside our DFT code they also relax the atoms, and they correct VASP's stress for its cutoff.", "caveats": ["Two compounds called WB₄ have this group. This is the stoichiometric one, made under high pressure, and a model of the usual one, which is about WB₄.₂, is calculated apart."]}, "notes": ["Our DFT code strained the relaxed crystal, in PBEsol."], "structure": {"cell": {"a": 2.936, "c": 10.952}, "sites": [["W", "2c", "1/3", "2/3", 0.25], ["B", "4f", "1/3", "2/3", 0.0456], ["B", "4f", "1/3", "2/3", 0.6115]], "relaxed_in": "PBEsol", "starting_structure": "a calculated one from the Open Quantum Materials Database"}, "values": {"bulk_modulus_in_GPa": 308, "shear_modulus_in_GPa": 223, "Young's_modulus_in_GPa": 540}, "notes_on_the_results": {"notes": ["Elastic constants in GPa (atoms relaxed under strains of about 2%, x along a and y in the plane of a and b): C₁₁ = 572, C₁₂ = 132, C₁₃ = 108, C₃₃ = 1002, C₄₄ = 173.", "A polycrystal, by Hill's mean: bulk modulus 308 GPa, shear modulus 223 GPa, Young's modulus 540 GPa, Poisson's ratio 0.21."]}, "run_times": {"this_calculation": ["Our DFT code, PBEsol relaxation in a fixed cell for the elastic constants, 4 runs (10 atoms, 3,703 k-points): from 7 s (5 steps) to 90 s (6 steps) on 16 vCPUs, summing to 2.9 min."]}}